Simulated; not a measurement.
{"material": "amorphous Hf₀.₆Zr₀.₄O₂ on SiGe₃", "family": "amorphous insulators on silicon, germanium and other cubic channels", "design": {"channel": "SiGe3", "host": "Hf", "guest": "Zr", "share": 0.4, "nitrogen": 0}, "what": "one periodic stack of amorphous Hf₀.₆Zr₀.₄O₂ and SiGe₃(001), with two interfaces", "formula": "Hf24Zr16Ge64O96Si24", "method": "A stack is periodic, with two abrupt interfaces on SiGe₃(001), and has no native oxide, interlayer, hydrogen or fixed charge. The insulator has just enough extra anions to take the electrons of the faces' cut bonds. The channel is an unstrained, ordered cell of eight atoms, and not a random alloy. The insulator was melted and quenched between the faces by the learned potential PET-MAD, with every mass set to 25 u, under restraints that keep the channel whole, its back bonds free of anions, the anions apart and the film unpolarised. Then r²SCAN relaxed it for up to about eight steps at one k-point, with the channel's inner planes held, and lined up the two sides by the potentials at their atoms. The insulator's edges are medians over 6 cells of the glass alone, which PET-MAD quenched and r²SCAN relaxed. They are from PBE0 with 1/ε∞ of exact exchange, in one snapshot of PET-MAD's zero-point and 300 K vibrations. The channel's edges are HSE06's at r²SCAN's lattice, with the valence edge raised as spin–orbit coupling raises r²SCAN's. The code is our DFT code, but for the channel's lattice and spin–orbit shift and the glass's ε∞, which are VASP's.", "check_against_measurements": {"summary": "This method failed its check, against internal photoemission from one group on 12 channels and photoemission from seven groups on silicon. Between channels, a change in the insulator's conduction edge over the channel's valence edge was 0.68 eV off (root mean square), where 0.5 was allowed and predicting no change gives 0.70. A change of insulator was 0.69 eV off for electrons, against 0.64, and 0.87 for holes, against 0.92. Without silica, both were about twice as far off as predicting no change. Against internal photoemission, the conduction edges of insulators other than silica lay 0.5 eV too low on silicon, on average, and 0.5 eV too high on germanium. Barriers for holes were 0.7 eV too high on average, and Al₂O₃'s and HfO₂'s on silicon 0.9 to 2.3 eV too high. Nine of the alloy channels weren't compared, SiGe among them. The channel's gap, which the barrier for electrons subtracts, is unchecked, as are the density, the permittivity and the bonds.", "properties": {}}, "caveats": ["The potential feels no long-range field, and it sets where the ions near the interface end up, and so the interface's dipole. Melting eight pairs again in r²SCAN moved their mean barriers by up to 0.7 eV, and the standard errors leave that out.", "A stack has a gap if r²SCAN gives it over 0.3 eV at its one k-point. The others are averaged in, and the mean is unsound if they are the majority.", "By our own rule, a cell is partly crystallised if its cations' strongest Bragg peak is over half a perfect crystal's. Glassy ones have 0.15 to 0.4 of it, and some lie between.", "The hybrid's gaps of these glasses can miss those of real films by about 2 eV either way. Silica's is 9.9 eV against a measured 8.9 (Afanas'ev and Stesmans, 2000)."], "this_stack": {"electron_barrier_ev": 2.037, "hole_barrier_ev": 2.943, "r2scan_gap_at_one_k_point_ev": 1.195}, "mean_of_all_stacks": {"electron_barrier_ev": 2.026, "hole_barrier_ev": 2.954, "percent_with_a_gap": 100.0}, "partly_crystallised": false, "strongest_bragg_peak_of_the_cations": 0.191, "mean_atom_of_the_channel_faces": {"bonds_to_insulator_anions": 2.125, "bonds_to_insulator_cations": 0.0, "bonds_along_the_face": 0.0, "share_with_under_four_bonds": 0.0}, "largest_force_left_ev_angstrom": 0.807, "quench_ps": 13.8, "structure_from_learned_potential": {"lattice_angstrom": [[11.229, 0.0, 0.0], [0.0, 11.229, 0.0], [0.0, 0.0, 30.399]], "sites_fractional": [["Ge", 0.9893, 0.9985, 0.4565], ["Ge", 0.2909, 0.2861, 0.4668], ["Ge", 0.0431, 0.5281, 0.4641], ["Ge", 0.2405, 0.7476, 0.4542], ["Ge", 0.5387, 0.0235, 0.4588], ["Ge", 0.7295, 0.2493, 0.4672], ["Ge", 0.4848, 0.5106, 0.4608], ["Ge", 0.7762, 0.7916, 0.4678], ["Ge", 0.3821, 0.1314, 0.4185], ["Ge", 0.3735, 0.6305, 0.4097], ["Ge", 0.8683, 0.1385, 0.4162], ["Ge", 0.8752, 0.6266, 0.4232], ["Si", 0.1424, 0.384, 0.4173], ["Si", 0.1284, 0.8881, 0.4121], ["Si", 0.6271, 0.3882, 0.4183], ["Si", 0.6446, 0.887, 0.4126], ["Si", 0.2561, 0.008, 0.3704], ["Si", 0.2524, 0.5005, 0.3676], ["Si", 0.7583, 0.009, 0.3676], ["Si", 0.7532, 0.5044, 0.3729], ["Ge", 0.0074, 0.2583, 0.3727], ["Ge", 0.0004, 0.7517, 0.3718], ["Ge", 0.506, 0.2578, 0.3713], ["Ge", 0.5098, 0.7594, 0.3701], ["Ge", 0.1264, 0.1236, 0.3232], ["Ge", 0.3736, 0.3764, 0.3232], ["Ge", 0.1264, 0.6236, 0.3232], ["Ge", 0.3736, 0.8764, 0.3232], ["Ge", 0.6264, 0.1236, 0.3232], ["Ge", 0.8736, 0.3764, 0.3232], ["Ge", 0.6264, 0.6236, 0.3232], ["Ge", 0.8736, 0.8764, 0.3232], ["Ge", 0.0014, 0.9986, 0.276], ["Ge", 0.2486, 0.2514, 0.276], ["Ge", 0.0014, 0.4986, 0.276], ["Ge", 0.2486, 0.7514, 0.276], ["Ge", 0.5014, 0.9986, 0.276], ["Ge", 0.7486, 0.2514, 0.276], ["Ge", 0.5014, 0.4986, 0.276], ["Ge", 0.7486, 0.7514, 0.276], ["Ge", 0.3736, 0.1236, 0.2298], ["Ge", 0.3736, 0.6236, 0.2298], ["Ge", 0.8736, 0.1236, 0.2298], ["Ge", 0.8736, 0.6236, 0.2298], ["Si", 0.1264, 0.3764, 0.2298], ["Si", 0.1264, 0.8764, 0.2298], ["Si", 0.6264, 0.3764, 0.2298], ["Si", 0.6264, 0.8764, 0.2298], ["Si", 0.2486, 0.9986, 0.1847], ["Si", 0.2486, 0.4986, 0.1847], ["Si", 0.7486, 0.9986, 0.1847], ["Si", 0.7486, 0.4986, 0.1847], ["Ge", 0.0014, 0.2514, 0.1847], ["Ge", 0.0014, 0.7514, 0.1847], ["Ge", 0.5014, 0.2514, 0.1847], ["Ge", 0.5014, 0.7514, 0.1847], ["Ge", 0.1264, 0.1236, 0.1385], ["Ge", 0.3736, 0.3764, 0.1385], ["Ge", 0.1264, 0.6236, 0.1385], ["Ge", 0.3736, 0.8764, 0.1385], ["Ge", 0.6264, 0.1236, 0.1385], ["Ge", 0.8736, 0.3764, 0.1385], ["Ge", 0.6264, 0.6236, 0.1385], ["Ge", 0.8736, 0.8764, 0.1385], ["Ge", 0.0041, 0.9977, 0.0883], ["Ge", 0.2477, 0.2519, 0.0886], ["Ge", 0.9994, 0.5031, 0.0879], ["Ge", 0.2481, 0.7507, 0.0929], ["Ge", 0.4965, 0.0014, 0.0931], ["Ge", 0.7541, 0.2455, 0.0905], ["Ge", 0.506, 0.4939, 0.0908], ["Ge", 0.7558, 0.7453, 0.0896], ["Ge", 0.3709, 0.1168, 0.042], ["Ge", 0.3456, 0.5969, 0.051], ["Ge", 0.8587, 0.102, 0.0409], ["Ge", 0.8808, 0.6303, 0.0344], ["Si", 0.1264, 0.3792, 0.0418], ["Si", 0.1462, 0.885, 0.0436], ["Si", 0.6549, 0.3883, 0.0446], ["Si", 0.616, 0.8684, 0.052], ["Si", 0.301, 0.9556, 0.993], ["Si", 0.2033, 0.5168, 0.9862], ["Si", 0.7009, 0.9878, 0.998], ["Si", 0.8061, 0.4797, 0.9787], ["Ge", 0.9904, 0.2415, 0.0018], ["Ge", 0.0401, 0.769, 0.9899], ["Ge", 0.5327, 0.2375, 0.0111], ["Ge", 0.4773, 0.7353, 0.0158], ["O", 0.7714, 0.2132, 0.6144], ["O", 0.6191, 0.2555, 0.6931], ["O", 0.7799, 0.9524, 0.6463], ["O", 0.5251, 0.8254, 0.8473], ["O", 0.3839, 0.811, 0.584], ["O", 0.0522, 0.0893, 0.4966], ["Hf", 0.9255, 0.4386, 0.7225], ["O", 0.065, 0.7814, 0.6853], ["O", 0.8683, 0.4761, 0.861], ["O", 0.5942, 0.326, 0.7921], ["O", 0.6969, 0.2629, 0.876], ["Zr", 0.5081, 0.4877, 0.9426], ["O", 0.5107, 0.9161, 0.4988], ["O", 0.5429, 0.9936, 0.6795], ["O", 0.2733, 0.5744, 0.5601], ["O", 0.4541, 0.4712, 0.8773], ["O", 0.6949, 0.4769, 0.942], ["O", 0.5143, 0.9846, 0.9076], ["O", 0.2673, 0.2253, 0.5187], ["Zr", 0.2402, 0.8205, 0.7039], ["O", 0.7756, 0.3209, 0.5152], ["Zr", 0.4347, 0.5141, 0.5701], ["O", 0.7141, 0.8853, 0.9608], ["O", 0.2326, 0.9861, 0.7323], ["O", 0.5102, 0.5976, 0.5096], ["O", 0.4609, 0.1878, 0.8662], ["O", 0.1689, 0.1296, 0.8598], ["O", 0.3745, 0.128, 0.653], ["O", 0.7359, 0.0626, 0.9127], ["O", 0.1898, 0.73, 0.7589], ["Hf", 0.1921, 0.009, 0.8026], ["O", 0.1246, 0.4567, 0.9447], ["Hf", 0.7038, 0.9107, 0.7057], ["O", 0.4952, 0.6199, 0.7828], ["Zr", 0.4408, 0.3108, 0.8242], ["Hf", 0.0147, 0.81, 0.8606], ["O", 0.5648, 0.6359, 0.5894], ["Hf", 0.7387, 0.386, 0.8267], ["O", 0.5962, 0.5311, 0.6891], ["O", 0.3862, 0.7277, 0.696], ["Hf", 0.0463, 0.082, 0.5615], ["Hf", 0.1922, 0.0844, 0.6621], ["O", 0.959, 0.2545, 0.8771], ["O", 0.124, 0.913, 0.559], ["Hf", 0.8276, 0.1186, 0.8609], ["O", 0.267, 0.3491, 0.8136], ["Zr", 0.989, 0.6492, 0.6462], ["O", 0.8844, 0.0123, 0.5706], ["Hf", 0.2622, 0.4268, 0.6624], ["O", 0.9913, 0.2555, 0.5734], ["Zr", 0.4778, 0.1527, 0.7087], ["O", 0.8525, 0.5528, 0.676], ["Hf", 0.3418, 0.2142, 0.5771], ["O", 0.6289, 0.1345, 0.4846], ["O", 0.6159, 0.1081, 0.9837], ["O", 0.4438, 0.0729, 0.5734], ["Zr", 0.7807, 0.8793, 0.5831], ["O", 0.3274, 0.5093, 0.9551], ["O", 0.004, 0.6841, 0.8129], ["O", 0.1985, 0.1226, 0.5978], ["O", 0.8221, 0.2133, 0.8038], ["O", 0.2703, 0.9908, 0.941], ["O", 0.8916, 0.5594, 0.9407], ["Hf", 0.8366, 0.3396, 0.5768], ["O", 0.0576, 0.1596, 0.9576], ["Hf", 0.67, 0.8812, 0.8955], ["O", 0.1265, 0.6589, 0.4797], ["Zr", 0.0957, 0.2792, 0.8309], ["Hf", 0.5317, 0.6768, 0.7229], ["O", 0.3926, 0.4016, 0.4882], ["O", 0.1098, 0.4427, 0.8621], ["O", 0.6168, 0.6964, 0.9017], ["Zr", 0.7713, 0.6137, 0.891], ["O", 0.4054, 0.5097, 0.6385], ["O", 0.1845, 0.9033, 0.8664], ["Hf", 0.5484, 0.9609, 0.8006], ["O", 0.3972, 0.8498, 0.9838], ["O", 0.5376, 0.6265, 0.9798], ["O", 0.1574, 0.6559, 0.9821], ["O", 0.8377, 0.7257, 0.6133], ["Hf", 0.7395, 0.2243, 0.7444], ["O", 0.8959, 0.8884, 0.4821], ["Hf", 0.9798, 0.4168, 0.9093], ["O", 0.1779, 0.2591, 0.686], ["Zr", 0.4461, 0.9601, 0.6213], ["O", 0.9309, 0.4866, 0.5954], ["O", 0.6015, 0.887, 0.5885], ["O", 0.7156, 0.7823, 0.5227], ["O", 0.6588, 0.5432, 0.8422], ["O", 0.2458, 0.476, 0.7317], ["O", 0.6987, 0.9867, 0.8368], ["Hf", 0.4919, 0.6385, 0.8463], ["O", 0.3624, 0.717, 0.8937], ["Hf", 0.3653, 0.8922, 0.8846], ["O", 0.8771, 0.2737, 0.6995], ["O", 0.0387, 0.8706, 0.9422], ["Hf", 0.1, 0.0331, 0.9148], ["O", 0.1322, 0.1666, 0.7779], ["O", 0.8353, 0.824, 0.737], ["O", 0.2697, 0.9206, 0.648], ["Hf", 0.5475, 0.3875, 0.6535], ["O", 0.1085, 0.5123, 0.6529], ["O", 0.0832, 0.6668, 0.5888], ["Zr", 0.2302, 0.5751, 0.8927], ["O", 0.8322, 0.781, 0.8781], ["O", 0.2855, 0.5923, 0.8296], ["O", 0.5107, 0.2968, 0.954], ["Hf", 0.9933, 0.7709, 0.7534], ["Hf", 0.5823, 0.1596, 0.9137], ["O", 0.2334, 0.3646, 0.6004], ["O", 0.3692, 0.9699, 0.8201], ["O", 0.891, 0.3537, 0.97], ["Hf", 0.1033, 0.48, 0.5756], ["Zr", 0.2394, 0.2957, 0.7469], ["O", 0.3162, 0.782, 0.5033], ["O", 0.3856, 0.1996, 0.767], ["O", 0.6515, 0.7506, 0.6783], ["O", 0.9589, 0.0001, 0.8735], ["O", 0.5777, 0.8443, 0.7538], ["Zr", 0.5216, 0.7809, 0.5391], ["O", 0.7933, 0.4141, 0.7625], ["O", 0.0589, 0.3863, 0.772], ["O", 0.5979, 0.0934, 0.7593], ["O", 0.023, 0.0638, 0.6471], ["O", 0.096, 0.6781, 0.8923], ["Zr", 0.2175, 0.7717, 0.5599], ["Zr", 0.1567, 0.5613, 0.7832], ["O", 0.011, 0.5937, 0.736], ["O", 0.4007, 0.3273, 0.694], ["O", 0.4753, 0.3393, 0.5896], ["O", 0.0464, 0.9064, 0.797], ["Zr", 0.7033, 0.6116, 0.6365], ["Hf", 0.8591, 0.1171, 0.6558], ["O", 0.7947, 0.0709, 0.717], ["O", 0.6889, 0.4381, 0.6159], ["O", 0.0475, 0.4559, 0.5147]]}, "structure_after_r2scan": {"lattice_angstrom": [[11.229, 0.0, 0.0], [0.0, 11.229, 0.0], [0.0, 0.0, 30.399]], "sites_fractional": [["Ge", 0.9836, 0.988, 0.4577], ["Ge", 0.2879, 0.2789, 0.4661], ["Ge", 0.0391, 0.5238, 0.461], ["Ge", 0.2366, 0.7363, 0.4527], ["Ge", 0.5338, 0.0151, 0.4571], ["Ge", 0.7243, 0.2378, 0.4685], ["Ge", 0.483, 0.4993, 0.459], ["Ge", 0.7692, 0.7836, 0.4652], ["Ge", 0.3774, 0.1252, 0.4185], ["Ge", 0.373, 0.6234, 0.4089], ["Ge", 0.8676, 0.1327, 0.4177], ["Ge", 0.872, 0.6229, 0.4221], ["Si", 0.143, 0.3818, 0.4164], ["Si", 0.1263, 0.8831, 0.4135], ["Si", 0.6291, 0.3815, 0.4192], ["Si", 0.642, 0.8839, 0.4115], ["Si", 0.2523, 0.0038, 0.3701], ["Si", 0.2512, 0.4979, 0.3663], ["Si", 0.7573, 0.0071, 0.3673], ["Si", 0.7512, 0.5003, 0.372], ["Ge", 0.0052, 0.2554, 0.3725], ["Ge", 0.9991, 0.7497, 0.3714], ["Ge", 0.5037, 0.2547, 0.3716], ["Ge", 0.5078, 0.7569, 0.3693], ["Ge", 0.1264, 0.1236, 0.3232], ["Ge", 0.3736, 0.3764, 0.3232], ["Ge", 0.1264, 0.6236, 0.3232], ["Ge", 0.3736, 0.8764, 0.3232], ["Ge", 0.6264, 0.1236, 0.3232], ["Ge", 0.8736, 0.3764, 0.3232], ["Ge", 0.6264, 0.6236, 0.3232], ["Ge", 0.8736, 0.8764, 0.3232], ["Ge", 0.0014, 0.9986, 0.276], ["Ge", 0.2486, 0.2514, 0.276], ["Ge", 0.0014, 0.4986, 0.276], ["Ge", 0.2486, 0.7514, 0.276], ["Ge", 0.5014, 0.9986, 0.276], ["Ge", 0.7486, 0.2514, 0.276], ["Ge", 0.5014, 0.4986, 0.276], ["Ge", 0.7486, 0.7514, 0.276], ["Ge", 0.3736, 0.1236, 0.2298], ["Ge", 0.3736, 0.6236, 0.2298], ["Ge", 0.8736, 0.1236, 0.2298], ["Ge", 0.8736, 0.6236, 0.2298], ["Si", 0.1264, 0.3764, 0.2298], ["Si", 0.1264, 0.8764, 0.2298], ["Si", 0.6264, 0.3764, 0.2298], ["Si", 0.6264, 0.8764, 0.2298], ["Si", 0.2486, 0.9986, 0.1847], ["Si", 0.2486, 0.4986, 0.1847], ["Si", 0.7486, 0.9986, 0.1847], ["Si", 0.7486, 0.4986, 0.1847], ["Ge", 0.0014, 0.2514, 0.1847], ["Ge", 0.0014, 0.7514, 0.1847], ["Ge", 0.5014, 0.2514, 0.1847], ["Ge", 0.5014, 0.7514, 0.1847], ["Ge", 0.1264, 0.1236, 0.1385], ["Ge", 0.3736, 0.3764, 0.1385], ["Ge", 0.1264, 0.6236, 0.1385], ["Ge", 0.3736, 0.8764, 0.1385], ["Ge", 0.6264, 0.1236, 0.1385], ["Ge", 0.8736, 0.3764, 0.1385], ["Ge", 0.6264, 0.6236, 0.1385], ["Ge", 0.8736, 0.8764, 0.1385], ["Ge", 0.001, 0.0006, 0.0879], ["Ge", 0.2468, 0.2537, 0.0882], ["Ge", 0.0002, 0.5038, 0.0866], ["Ge", 0.2459, 0.7513, 0.093], ["Ge", 0.4919, 0.0074, 0.0942], ["Ge", 0.751, 0.2469, 0.0915], ["Ge", 0.5004, 0.4991, 0.0917], ["Ge", 0.7534, 0.7469, 0.0891], ["Ge", 0.3716, 0.124, 0.0405], ["Ge", 0.3426, 0.6008, 0.049], ["Ge", 0.8562, 0.1092, 0.0398], ["Ge", 0.8829, 0.6335, 0.0324], ["Si", 0.1298, 0.3834, 0.0392], ["Si", 0.142, 0.8844, 0.043], ["Si", 0.6483, 0.3914, 0.048], ["Si", 0.613, 0.8762, 0.0544], ["Si", 0.2964, 0.9598, 0.9944], ["Si", 0.2086, 0.5165, 0.9821], ["Si", 0.6918, 0.9977, 0.0002], ["Si", 0.8296, 0.4942, 0.9726], ["Ge", 0.9915, 0.2474, 0.0014], ["Ge", 0.0401, 0.7655, 0.9886], ["Ge", 0.5316, 0.2492, 0.0102], ["Ge", 0.4736, 0.7477, 0.0193], ["O", 0.7244, 0.1795, 0.6147], ["O", 0.6106, 0.2434, 0.6944], ["O", 0.7622, 0.917, 0.6435], ["O", 0.5349, 0.823, 0.849], ["O", 0.3657, 0.7767, 0.5822], ["O", 0.0429, 0.0682, 0.5019], ["Hf", 0.9325, 0.4129, 0.7165], ["O", 0.0421, 0.7288, 0.6865], ["O", 0.8537, 0.4516, 0.8582], ["O", 0.5564, 0.34, 0.7978], ["O", 0.6898, 0.2584, 0.8707], ["Zr", 0.5302, 0.5169, 0.9441], ["O", 0.5027, 0.903, 0.4956], ["O", 0.5336, 0.961, 0.6746], ["O", 0.2657, 0.5393, 0.5528], ["O", 0.464, 0.4839, 0.8812], ["O", 0.7091, 0.4809, 0.9428], ["O", 0.5012, 0.9969, 0.9058], ["O", 0.2598, 0.2244, 0.5192], ["Zr", 0.2093, 0.7789, 0.7061], ["O", 0.7683, 0.2987, 0.5195], ["Zr", 0.4272, 0.4888, 0.5682], ["O", 0.6969, 0.8958, 0.963], ["O", 0.203, 0.936, 0.7363], ["O", 0.5048, 0.5828, 0.509], ["O", 0.4423, 0.2172, 0.8713], ["O", 0.1655, 0.1196, 0.8596], ["O", 0.3627, 0.0958, 0.6487], ["O", 0.7254, 0.0648, 0.9115], ["O", 0.1619, 0.687, 0.7638], ["Hf", 0.1841, 0.9775, 0.8032], ["O", 0.1385, 0.4547, 0.9365], ["Hf", 0.6998, 0.8947, 0.7068], ["O", 0.4855, 0.6121, 0.7823], ["Zr", 0.4185, 0.3555, 0.8352], ["Hf", 0.9958, 0.8105, 0.8677], ["O", 0.5527, 0.6067, 0.5907], ["Hf", 0.7227, 0.38, 0.8174], ["O", 0.5701, 0.5144, 0.6883], ["O", 0.3635, 0.6983, 0.6984], ["Hf", 0.0336, 0.036, 0.5652], ["Hf", 0.1783, 0.0499, 0.6603], ["O", 0.9567, 0.2434, 0.8751], ["O", 0.1037, 0.8689, 0.5597], ["Hf", 0.8153, 0.1185, 0.8586], ["O", 0.26, 0.31, 0.8083], ["Zr", 0.9724, 0.6143, 0.6425], ["O", 0.8629, 0.9813, 0.573], ["Hf", 0.2386, 0.3942, 0.6636], ["O", 0.9466, 0.1928, 0.5899], ["Zr", 0.4795, 0.1188, 0.7023], ["O", 0.8405, 0.5339, 0.6774], ["Hf", 0.3304, 0.1857, 0.5768], ["O", 0.6194, 0.1262, 0.4847], ["O", 0.6113, 0.1168, 0.9838], ["O", 0.4174, 0.0374, 0.5693], ["Zr", 0.7596, 0.8453, 0.5817], ["O", 0.3373, 0.5227, 0.9542], ["O", 0.9146, 0.6863, 0.8271], ["O", 0.1839, 0.0949, 0.5963], ["O", 0.8109, 0.1959, 0.7987], ["O", 0.2593, 0.9918, 0.9428], ["O", 0.9065, 0.5644, 0.931], ["Hf", 0.8094, 0.3075, 0.5829], ["O", 0.0556, 0.1628, 0.9574], ["Hf", 0.6648, 0.8922, 0.8976], ["O", 0.1229, 0.6513, 0.4827], ["Zr", 0.0839, 0.2533, 0.8255], ["Hf", 0.5165, 0.6648, 0.7228], ["O", 0.3969, 0.3863, 0.4866], ["O", 0.1018, 0.4295, 0.8509], ["O", 0.6109, 0.663, 0.9016], ["Zr", 0.7783, 0.6125, 0.8804], ["O", 0.3778, 0.4798, 0.6366], ["O", 0.1779, 0.8993, 0.8697], ["Hf", 0.54, 0.9549, 0.799], ["O", 0.3923, 0.8538, 0.9834], ["O", 0.5507, 0.6444, 0.9854], ["O", 0.1522, 0.652, 0.9773], ["O", 0.8225, 0.6899, 0.6093], ["Hf", 0.7525, 0.1978, 0.7345], ["O", 0.8889, 0.8768, 0.4823], ["Hf", 0.9831, 0.4122, 0.9021], ["O", 0.1665, 0.2217, 0.6858], ["Zr", 0.4267, 0.9275, 0.6195], ["O", 0.9328, 0.4451, 0.5957], ["O", 0.581, 0.8577, 0.5861], ["O", 0.7013, 0.7635, 0.5188], ["O", 0.6644, 0.5498, 0.8323], ["O", 0.2507, 0.4363, 0.7325], ["O", 0.6887, 0.9882, 0.8356], ["Hf", 0.4978, 0.6413, 0.845], ["O", 0.3578, 0.7166, 0.8884], ["Hf", 0.3564, 0.8944, 0.887], ["O", 0.8784, 0.254, 0.6902], ["O", 0.03, 0.8581, 0.9389], ["Hf", 0.0941, 0.038, 0.9136], ["O", 0.1254, 0.1296, 0.7768], ["O", 0.8236, 0.8037, 0.7398], ["O", 0.2569, 0.8871, 0.6514], ["Hf", 0.5287, 0.3678, 0.6546], ["O", 0.0742, 0.4724, 0.6706], ["O", 0.0875, 0.6218, 0.5906], ["Zr", 0.2362, 0.5717, 0.8906], ["O", 0.8142, 0.7924, 0.8888], ["O", 0.3003, 0.5421, 0.8289], ["O", 0.5168, 0.3115, 0.9542], ["Hf", 0.964, 0.7296, 0.7662], ["Hf", 0.5721, 0.1723, 0.9125], ["O", 0.2038, 0.3358, 0.6018], ["O", 0.3624, 0.952, 0.8219], ["O", 0.9059, 0.3635, 0.9668], ["Hf", 0.0953, 0.4487, 0.5683], ["Zr", 0.247, 0.2456, 0.7448], ["O", 0.3166, 0.7646, 0.5018], ["O", 0.3742, 0.1218, 0.7548], ["O", 0.6433, 0.7305, 0.6798], ["O", 0.9503, 0.9997, 0.8739], ["O", 0.5641, 0.8321, 0.754], ["Zr", 0.5042, 0.7645, 0.5335], ["O", 0.7842, 0.3827, 0.7546], ["O", 0.0595, 0.3433, 0.7649], ["O", 0.6137, 0.0623, 0.7507], ["O", 0.0173, 0.0071, 0.643], ["O", 0.1023, 0.6698, 0.8804], ["Zr", 0.2068, 0.7328, 0.5553], ["Zr", 0.1583, 0.5095, 0.7825], ["O", 0.984, 0.5517, 0.7575], ["O", 0.3867, 0.2925, 0.6906], ["O", 0.4604, 0.3148, 0.5893], ["O", 0.0385, 0.8696, 0.803], ["Zr", 0.6848, 0.5909, 0.6384], ["Hf", 0.8502, 0.0807, 0.6411], ["O", 0.8079, 0.046, 0.7069], ["O", 0.6786, 0.4139, 0.6188], ["O", 0.0329, 0.4352, 0.5088]]}, "definitions": "The barrier for holes is the channel's valence edge less the insulator's, and that for electrons is the insulator's conduction edge less the channel's. By our own rule, the glass's valence edge passes over one filled level for every 20 anions, which in oxides usually puts it 0.2 to 0.7 eV under the highest, and with nitrogen can put it further. Its conduction edge passes over up to as many empty levels that are spread over fewer than ten atoms.", "run_times": ["r²SCAN and HSE06 on the channel's crystal in our DFT code (8 atoms): 227 s on 16 vCPUs (AMD EPYC).", "melt, quench and vibrations of the glass with PET-MAD, 6 runs (99 atoms): 1,323 to 3,395 s each on 4 vCPUs (AMD EPYC, Intel Xeon).", "r²SCAN relaxation of the glass in our DFT code, 6 runs (99 atoms): 97 to 280 s each on 16 vCPUs (AMD EPYC, Intel Xeon).", "levels of the glass in our DFT code, once with HSE06 and twice with dielectric-dependent PBE0, 6 runs (99 atoms): 339 to 911 s each on 16 vCPUs (AMD EPYC, Intel Xeon).", "melt and quench of the insulator on the channel with PET-MAD, 10 runs (224 atoms): 622 to 1,335 s each on 16 vCPUs (AMD EPYC, Intel Xeon).", "r²SCAN relaxation of the stack in our DFT code, 10 runs (224 atoms): 238 to 698 s each on 16 vCPUs (AMD EPYC, Intel Xeon)."]}